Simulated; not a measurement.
{"formula": "Li2NpSbTe4", "space_group": "P2/m", "property": "magnetic ground state among collinear orders", "method": {"name": "r²SCAN+rVV10", "program": "dft", "known_error": "On compounds of Ce, Yb and the actinides in our tests, it told rightly whether a magnet has a net moment or is an antiferromagnet in 29 of 41, and gave moments to 30 of 43 that have no magnetic order."}, "notes": ["The moments are spins alone, and a site's is that within a sphere whose radius is about 0.4 of its atom's shortest bond.", "A label such as Te1 counts that element's sites, in the structure's order.", "The values with spin–orbit coupling rest on a further run, with no atom moved and the spins started along c. All the others leave it out. A small change in an actinide's spin doesn't show that the coupling matters little.", "A partly filled 5f shell has several states in r²SCAN, and a calculation can end in one that is up to 0.1 eV per atom above the lowest, with another gap and another ranking of the magnetic orders.", "The moments on neptunium are the spins alone, without the orbital moment, which opposes the spin and is usually as large or larger. The real moments on neptunium, and their order, may be quite different, or they may vanish.", "The ground state's two gaps alone don't show whether spin–orbit coupling has inverted the bands.", "With moments on an open 5f shell, the gap in r²SCAN+rVV10 was typically one to two thirds of HSE06's in our tests, both without spin–orbit coupling, which may narrow them.", "With spin–orbit coupling a gap in r²SCAN+rVV10 is usually too narrow, unless the bands are inverted, so it needn't be nearer the real one than the gap without."], "caution": "Some of these results are doubtful; see the notes after them.", "values": {"magnetic_order": "antiferromagnetic", "kind_of_order_is_decided_in_this_method": true, "net_moment_μB_per_formula_unit": 0.0, "site_moments_μB": {"Np": [3.82, -3.82], "Te1": [0.03, -0.03]}, "with_spin_orbit": {"sizes_of_spin_moments_μB": {"Np": 3.69}}, "without_it_on_the_same_k_points": {"sizes_of_spin_moments_μB": {"Np": 3.82}}, "list_of_orders": [{"order": "the ground state's order (spins opposed in none of the Np–Np pairs at 4.37 Å, all at 7.45 Å and all at 7.58 Å)", "energy_meV_per_magnetic_atom": -4.6}, {"order": "spins opposed in none of the Np–Np pairs at 4.37 Å, none at 7.45 Å and all at 7.58 Å", "energy_meV_per_magnetic_atom": -3.9}, {"order": "parallel spins", "energy_meV_per_magnetic_atom": 0}, {"order": "spins opposed in all of the Np–Np pairs at 4.37 Å, none at 7.45 Å and none at 7.58 Å", "energy_meV_per_magnetic_atom": 5.7}]}, "structure": {"cell": {"a": 7.453, "b": 4.373, "c": 7.578, "beta": 109.87}, "sites": [["Li", "1a", 0, 0, 0], ["Li", "1f", 0, 0.5, 0.5], ["Np", "1e", 0.5, 0.5, 0], ["Sb", "1g", 0.5, 0, 0.5], ["Te", "2m", 0.2386, 0, 0.7402], ["Te", "2n", 0.2418, 0.5, 0.2539]], "relaxed_in": "r²SCAN+rVV10", "starting_structure": "a calculated one from the Alexandria database"}, "ground_state": {"method": "r²SCAN+rVV10", "program": "dft", "energy_above_hull_meV_per_atom": 40}, "notes_on_the_results": {"notes": ["By their coarse meshes of k-points, the list's energies can be several meV off.", "Spins are parallel out to 4.37 Å, and opposed in all of the Np–Np pairs at 7.45 Å and in all at 7.58 Å. The spins form alternating (1 0 −1) layers, 6.2 Å apart.", "This is the lowest state found from eight collinear starts. The list's distances and energies, per Np, are from rougher runs with fewer k-points, on the structure relaxed from parallel spins. With the full k-points, and relaxed only where that promised a gain, this state lies 2.4 meV per Np below parallel spins. Relaxing this order promised next to no gain, so its structure is the one to which the parallel start relaxed. The list leaves out further states, from +6.1 up."]}}